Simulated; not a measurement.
{"formula": "Ca2YTaN4", "space_group": "P2/m", "property": "elastic stiffness", "method": {"name": "r²SCAN, from the stresses under strains of about 1% with the atoms relaxed, at 0 K", "program": "dft", "known_error": "In our tests of r²SCAN on semiconductors and insulators without moments, the bulk modulus was typically 6% from the measured one (167 crystals), and the shear modulus 4%, mostly too high (57). The strained cells have tetrahedra with Blöchl's correction."}, "notes": ["The constants are the independent ones, in Voigt's notation, with x along a and y in the plane of a and b.", "The first three moduli are a polycrystal's, as Hill's means of Reuss's and Voigt's bounds, and they give the sound speeds and the Debye temperature. The hydrostatic bulk modulus is a single crystal's, in the limit of zero pressure. The minimum conductivity is Cahill's estimate of what vibrations alone would carry in the same solid fully disordered, at high temperature, and isn't the crystal's.", "An elastically stable crystal can still have unstable vibrations.", "The values leave out spin–orbit coupling."], "caution": "The crystal's structure or ground state is in some doubt; see the notes after the results.", "structure": {"cell": {"a": 5.795, "b": 3.307, "c": 5.896, "beta": 108.96}, "sites": [["Ca", "1a", 0, 0, 0], ["Ca", "1e", 0.5, 0.5, 0], ["Y", "1f", 0, 0.5, 0.5], ["Ta", "1g", 0.5, 0, 0.5], ["N", "2m", 0.27, 0, 0.7143], ["N", "2n", 0.2816, 0.5, 0.2865]], "relaxed_in": "r²SCAN", "starting_structure": "a calculated one from the Alexandria database"}, "values": {"bulk_modulus_GPa": 168, "shear_modulus_GPa": 126, "young_modulus_GPa": 302, "poisson_ratio": 0.2, "elastically_stable": true, "elastic_constants_GPa": {"C11": 371, "C12": 80.6, "C13": 73.3, "C22": 360, "C23": 72.8, "C33": 332, "C44": 117, "C55": 98.0, "C66": 142, "C15": 9.7, "C25": 7.1, "C35": -5.3, "C46": 0.6}, "density_g_per_cm3": 6.31, "hydrostatic_bulk_modulus_GPa": 168, "bulk_modulus_bounds_GPa": [168, 169], "shear_modulus_bounds_GPa": [124, 127], "universal_anisotropy_index": 0.13, "bulk_over_shear_modulus": 1.34, "young_moduli_along_x_y_z_GPa": [342, 332, 308], "linear_compressibilities_along_x_y_z_per_TPa": [1.85, 1.93, 2.17], "longitudinal_sound_speed_km_per_s": 7.3, "transverse_sound_speed_km_per_s": 4.46, "mean_sound_speed_km_per_s": 4.93, "debye_temperature_K": 618, "minimum_lattice_thermal_conductivity_W_per_m_K": 1.6}, "ground_state": {"method": "r²SCAN", "program": "dft", "energy_above_hull_meV_per_atom": 60, "magnetic_order": "none"}, "notes_on_the_results": {"notes": ["The remaining notes are on the crystal's structure and ground state.", "In r²SCAN, a gap as narrow as this crystal's is often half the real one, or less."]}, "run_times": {"this_property": ["r²SCAN relaxation in a fixed cell for the elastic constants, 8 runs (8 atoms, 2,880 k-points): from 14 s to 58 s (both of those: 3 steps) on 16 vCPUs, summing to 5.1 min."]}}